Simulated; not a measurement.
{"title": "On bare rutile SnO₂(110), SiCl₄ converts the oxide: one Sn atom leaves with Cl ligands, and the rest of the reagent stays", "sort": "conversion", "process": "A model of a step in thermal atomic layer etching. Materials and reagents are varied systematically, so this pair needn't be a known or workable etch.", "surface": "bare rutile SnO₂(110). The reacting atom is one of the top Sn atoms, chosen for its low coordination. It starts with 5 O as neighbours.", "notation": "Each energy is that of its equation's right side less the left, so it's negative where energy is released. What isn't in square brackets is a gas.", "series": [{"series": "On oxides, SiCl₄ converts the oxide: a metal atom leaves with Cl ligands, and the rest of the reagent stays", "what_changes": "the surface", "here": "bare rutile SnO₂(110)"}, {"series": "On the (110) face of a rutile dioxide, SiCl₄ converts the oxide: a metal atom leaves with Cl ligands, and the rest of the reagent stays", "what_changes": "the compound", "here": "SnO₂"}, {"series": "On bare rutile SnO₂(110), a reagent converts the oxide: one Sn atom leaves with Cl ligands, and the rest of the reagent stays", "what_changes": "the reagent", "here": "SiCl₄"}, {"series": "On bare rutile SnO₂(110), MCl₄ converts the oxide: one Sn atom leaves with Cl ligands, and the rest of the reagent stays", "what_changes": "the central atom M", "here": "Si"}], "method": {"slab": "The slab was cut from the bulk crystal, with 4 trilayers, of which the lowest 2 are held. Its back is bare and relaxed. For this record DFT relaxed all but the 72 held atoms of the slab's 144 (Sn₄₈O₉₆), in a periodic cell of 11.71 by 11.71 Å at 70° (1.29 nm²) that is 32.5 Å high.", "dft": "Plane-wave PAW DFT in our DFT code, with a cutoff of 570 eV (around which the plane waves fade out), the Γ point alone, Gaussian smearing of 0.02 eV and a dipole correction. Each gas is one molecule in a box, at the same cutoff. Structures were converged on r²SCAN+rVV10's own forces, to 0.03 eV/Å unless a doubt says otherwise, by our optimiser, in which a learned potential only chooses the next point. Each energy is then a single point with a search for lower electronic states, magnetic ones included. The values in HSE06-D3(BJ), rev-vdW-DF2, RPBE and ωB97M-V are such single points on r²SCAN+rVV10's structures, and not those methods' own minima or saddles. RPBE has no dispersion term, so can put a state that dispersion binds, as it does a large adsorbed molecule, far too high.", "search": "Each changed surface was searched with the potential PET-MAD-S 1.6, learned from r²SCAN without spin, with D3(BJ) added, in 432 relaxations from random starts, short hot dynamics, ligands placed anew and hops of anions. Only forms in which every ligand is whole and bonded to some metal atom or the new centre, and no other metal atom has moved by over 1.6 Å, were counted. Those counts include a deeper search, from new starts and with more moves of anions, for the surface with 1 Si in place of its Sn atom. Molecules' shapes and spins were searched with the learned potential OrbMol-v2. DFT relaxed the lowest one or few of each, and its own lowest is given. A lower form may exist."}, "known_errors": ["This sort of step hasn't been checked against measurements on surfaces.", "A search with twice the effort and another seed led DFT to a form of one of the changed surfaces over 0.1 eV lower in 11 of 46 repeated cases (by up to 1.33 eV). Those repeats were made without any deeper search. On halides, slabs with 1.5 to 2.1 times the atoms changed 12 cases' energies by 0.076 eV on average (2.1% of their mean size), and by at most 0.22. VASP, on the same structures and where it found the same total moments, changed 26 cases' energies by 0.035 eV on average (1.3% of their mean size), and by at most 0.18. A finer k-mesh changed 24 cases' energies by 0.007 eV on average (0.2% of their mean size), and by at most 0.08.", "With two or more ligands on the atom, one search alone can miss a far lower form. ", "Molecules and crystals passed our check of the changes between like cases, against measured or tabulated enthalpies, which include the vibrations that these energies lack. r²SCAN+rVV10's mean errors, with their shares of the enthalpies' mean size, were 0.17 eV (5%) for 19 sublimations of halides, 0.10 eV (9%) for 13 gaseous dimers and adducts, 0.31 eV (33%) for 9 gas reactions that each exchange two to four F for Cl (half of it from InF₃ alone) and 0.33 eV (35%) for 4 reactions that form gaseous acetylacetonates. In the first two groups its values mostly lie above the enthalpies. On r²SCAN+rVV10's structures the four shares were 4, 8, 50 and 52% in HSE06-D3(BJ); 11, 10, 39 and 46% in rev-vdW-DF2; 43, 42, 41 and 53% in RPBE; 4, 5, 35 and 24% in ωB97M-V.", "Energies are electronic ones, extrapolated to no smearing, with no zero-point, thermal or entropy terms and no spin–orbit coupling. They hold for this slab and coverage, and the slab's size wasn't varied for this case.", "These are differences between minima. No barrier was calculated, nor any decomposition of the ligands, and each gas is the one written molecule, though some would condense or form larger ones.", "A conversion counts from the free reagent and the bare surface, so it includes the binding of all that stays. The merely adsorbed reagent may lie far lower, so a negative value doesn't show that the oxide is etched."], "doubts": ["Binding on this face changes with the number of layers. On the bare slab, split water is bound about 0.1 eV (6%) more weakly than with five or six."], "values": [{"quantity": "energy of the conversion", "definition": "[the starting surface] + SiCl₄ → [the surface with 1 Si in place of its Sn atom] + SnCl₄", "eV": {"r²SCAN+rVV10": -0.42, "HSE06-D3(BJ)": -0.35, "rev-vdW-DF2": -0.88, "RPBE": -1.1, "ωB97M-V": -0.43}, "agreement": "The 4 methods with dispersion agree on the sign, and span 0.53 eV, or 126% of r²SCAN+rVV10's value. RPBE, without dispersion, has the same sign as r²SCAN+rVV10."}], "states": {"about": "All of these are r²SCAN+rVV10's, unless a key names another method. An atom's number is its place in the cell, and a bonded neighbour is any atom within about 1.3 times the sum of the covalent radii. A slab's gap and edges are those of the whole thin slab at its k-points, surface states and underside included, so they aren't the material's own. Where a molecule has no bound empty level, its LUMO is a state of its box. The dipole is the whole cell's, and is positive where its positive end is on top. Numbers differ from state to state. Positions are those of the reacting atom, its ligands and their bonded neighbours, or of the atoms around a vacancy, with the vacuum along +z.", "each": [{"state": "the starting surface", "formula": "Sn₄₈O₉₆", "bonded_neighbours_Å": {"Sn116": "O104 1.98, O127 2.05, O128 2.05, O134 2.05, O133 2.05"}, "bonds_that_tie_it_to_the_surface_Å": {"Sn116": [1.98, 2.05, 2.05, 2.05, 2.05]}, "bader_charges_e": {"Sn116": 2.53}, "gap_eV": {"r²SCAN+rVV10": 1.44, "HSE06-D3(BJ)": 2.43}, "band_edges_from_the_vacuum_eV": {"r²SCAN+rVV10": {"highest_filled": -7.84, "lowest_empty": -6.4}, "HSE06-D3(BJ)": {"highest_filled": -8.65, "lowest_empty": -6.22}}, "dipole_e_Å": -0.02, "positions_Å": "O104 12.41 4.58 15.33; Sn116 12.40 4.58 17.31; O127 10.38 4.69 17.60; O128 13.00 6.52 17.60; O133 11.81 2.64 17.60; O134 14.43 4.48 17.60"}, {"state": "SiCl₄", "formula": "SiCl₄", "bonded_neighbours_Å": {"Si1": "Cl3 2.02, Cl2 2.02, Cl5 2.02, Cl4 2.02"}, "bader_charges_e": {"Si1": 3.03, "Cl5": -0.76}}, {"state": "the surface with 1 Si in place of its Sn atom", "formula": "Sn₄₇SiO₉₆", "bonded_neighbours_Å": {"Si144": "O104 1.68, O127 1.81, O126 1.81, O132 1.81, O133 1.81"}, "bonds_that_tie_it_to_the_surface_Å": {"Si144": [1.68, 1.81, 1.81, 1.81, 1.81]}, "bader_charges_e": {"Si144": 3.28}, "gap_eV": {"r²SCAN+rVV10": 1.27, "HSE06-D3(BJ)": 2.27}, "band_edges_from_the_vacuum_eV": {"r²SCAN+rVV10": {"highest_filled": -7.77, "lowest_empty": -6.5}, "HSE06-D3(BJ)": {"highest_filled": -8.59, "lowest_empty": -6.32}}, "dipole_e_Å": -0.08, "positions_Å": "O104 12.40 4.58 15.43; O126 10.64 4.77 17.46; O127 12.83 6.30 17.46; O132 11.98 2.86 17.46; O133 14.17 4.39 17.46; Si144 12.40 4.58 17.11"}, {"state": "SnCl₄", "formula": "SnCl₄", "bonded_neighbours_Å": {"Sn1": "Cl5 2.30, Cl4 2.30, Cl2 2.30, Cl3 2.30"}, "bader_charges_e": {"Sn1": 2.08, "Cl2": -0.52, "Cl3": -0.52, "Cl4": -0.52, "Cl5": -0.52}, "homo_lumo_gap_eV": {"r²SCAN+rVV10": 4.75, "HSE06-D3(BJ)": 5.72}, "positions_Å": "Sn1 7.69 7.36 7.66; Cl2 6.17 6.39 6.24; Cl3 7.32 9.62 7.75; Cl4 7.46 6.47 9.76; Cl5 9.82 6.96 6.89"}]}, "run_times": ["r²SCAN+rVV10 relaxation in our DFT code, with the learned potential PET-MAD choosing the steps, 2 runs (144 atoms): 53 to 77 s each on 16 vCPUs (AMD EPYC).", "r²SCAN+rVV10 single point in our DFT code, with a search for lower electronic states, 2 runs (144 atoms): 75 to 297 s each on 16 vCPUs (AMD EPYC, Intel Xeon).", "search for low forms with the learned potential PET-MAD and D3(BJ), 4 runs (144 to 147 atoms): 1,792 to 4,289 s each on 16 vCPUs (AMD EPYC, Intel Xeon).", "search for low forms with the learned potential PET-MAD and D3(BJ) (144 atoms): 1,638 s on 32 vCPUs (Intel Xeon).", "rev-vdW-DF2 single point in our DFT code, with a search for lower electronic states, 2 runs (144 atoms): 55 to 144 s each on 16 vCPUs (AMD EPYC, Intel Xeon).", "RPBE single point in our DFT code, with a search for lower electronic states, 2 runs (144 atoms): 53 to 75 s each on 16 vCPUs (AMD EPYC, Intel Xeon).", "HSE06-D3(BJ) single point in our DFT code, with a search for lower electronic states (144 atoms): 14 s on one H200.", "ωB97M-V single point in our DFT code, with a search for lower electronic states (144 atoms): 31 s on one H200.", "search for a molecule's low forms with the learned potential OrbMol-v2, 2 runs (5 atoms): 13 s each on 8 vCPUs (AMD EPYC).", "r²SCAN+rVV10 relaxation of a molecule in our DFT code, with the learned potential OrbMol-v2 choosing the steps, 2 runs (5 atoms): 17 to 20 s each on 16 vCPUs (AMD EPYC).", "r²SCAN+rVV10 single point of a molecule in our DFT code, with a search for lower electronic states, 2 runs (5 atoms): 30 to 31 s each on 8 vCPUs (AMD EPYC).", "rev-vdW-DF2 single point of a molecule in our DFT code, with a search for lower electronic states, 2 runs (5 atoms): 20 s each on 8 vCPUs (AMD EPYC).", "RPBE single point of a molecule in our DFT code, with a search for lower electronic states, 2 runs (5 atoms): 10 to 12 s each on 8 vCPUs (AMD EPYC).", "HSE06-D3(BJ) single point of a molecule in our DFT code, with a search for lower electronic states (5 atoms): 25 s on 8 vCPUs (AMD EPYC).", "ωB97M-V single point of a molecule in our DFT code, with a search for lower electronic states (5 atoms): 87 s on 8 vCPUs (AMD EPYC).", "HSE06-D3(BJ) single point in our DFT code, with a search for lower electronic states (144 atoms): 402 s on 16 vCPUs (AMD EPYC).", "ωB97M-V single point in our DFT code, with a search for lower electronic states (144 atoms): 2,540 s on 16 vCPUs (Intel Xeon).", "HSE06-D3(BJ) single point of a molecule in our DFT code, with a search for lower electronic states (5 atoms): 11 s on one H200.", "ωB97M-V single point of a molecule in our DFT code, with a search for lower electronic states (5 atoms): 11 s on one H200."]}